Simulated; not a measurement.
{"formula": "CaCoTeO5", "space_group": "C2/c", "property": "electric field gradients and quadrupole couplings", "method": {"name": "r²SCAN+U (U = 2.3 eV on Co)", "program": "dft", "known_error": "In our tests on 74 crystals, none a known magnet or with a U, 83 quadrupole couplings lay typically 10% from the measured ones, but small ones can be far off, and in four salts with nearly degenerate d orbitals Fe's Mössbauer splittings were mostly 1.6 to 3 times too large."}, "notes": ["The gradients are for atoms at rest. Vzz is the tensor's principal value of largest size. A coupling is the size of eQVzz/h, for the isotope's tabulated quadrupole moment Q (Stone, IAEA, INDC(NDS)-0833, 2021). A site's number counts its element's sites in the structure's order.", "Spin–orbit coupling is left out, which can move the gradients at and beside Te. In our tests it moved some heavy elements' by next to nothing, and Bi's in Bi₂Se₃ by over half.", "The gradients are those of the magnetic state, whose order, uneven filling of the orbitals or slight distortion can give a site a gradient or an asymmetry that the structure's symmetry forbids. Where it makes a site's atoms differ, the largest is given. An NQR line leaves out the hyperfine field of that order, which would split it.", "The remaining notes are on the crystal's structure and ground state.", "In our tests on oxides, the gap in r²SCAN with a U missed measured ones by 0.5 eV on average, and was about as often too wide as too narrow.", "r²SCAN+U can choose the wrong magnetic order, or give one to a crystal that really has none."], "caution": "The crystal's structure or ground state is in some doubt; see the notes after the results.", "values": {"sites": {"Ca": {"Vzz_1e21_V_per_m2": 5.57, "asymmetry": 0.02, "isotope": "43Ca", "quadrupole_coupling_size_MHz": 5.49, "highest_NQR_line_MHz": 1.18}, "Co": {"Vzz_1e21_V_per_m2": 4.5, "asymmetry": 0.44, "Vzz_axis": "at 58° to its shortest bond (to O)", "isotope": "59Co", "quadrupole_coupling_size_MHz": 45.7, "highest_NQR_line_MHz": 9.6}, "Te": {"Vzz_1e21_V_per_m2": 17.8, "asymmetry": 0.46}, "O1": {"Vzz_1e21_V_per_m2": 13.2, "asymmetry": 0.65, "isotope": "17O", "quadrupole_coupling_size_MHz": 8.2, "highest_NQR_line_MHz": 2.3}, "O2": {"Vzz_1e21_V_per_m2": 11.0, "asymmetry": 0.17, "isotope": "17O", "quadrupole_coupling_size_MHz": 6.78, "highest_NQR_line_MHz": 2.02}, "O3": {"Vzz_1e21_V_per_m2": 12.1, "asymmetry": 0.22, "isotope": "17O", "quadrupole_coupling_size_MHz": 7.5, "highest_NQR_line_MHz": 2.23}}}, "structure": {"cell": {"a": 6.667, "b": 9.292, "c": 7.41, "beta": 114.43}, "sites": [["Ca", "4e", 0, 0.33, 0.25], ["Co", "4e", 0, 0.6884, 0.25], ["Te", "4a", 0, 0, 0], ["O", "4e", 0, 0.0708, 0.25], ["O", "8f", 0.097, 0.193, 0.5868], ["O", "8f", 0.198, 0.4559, 0.9195]], "relaxed_in": "r²SCAN+U (U = 2.3 eV on Co)", "starting_structure": "a calculated one from the Alexandria database"}, "ground_state": {"method": "r²SCAN+U", "program": "dft", "energy_above_hull_meV_per_atom": 16, "magnetic_order": "antiferromagnetic"}, "notes_on_the_results": {"notes": ["By Löwdin's projections, Co's d orbitals hold 7.24 electrons, and dxy + dx²−y² − (dxz + dyz)/2 − dz² is +0.02, with z along the axis of Vzz. These counts move charge from anions to cations, so they compare only between sites with like neighbours, and to about 0.03 electron. A positive imbalance makes Vzz more positive, but uneven p orbitals, which aren't counted, often outweigh it.", "The remaining notes are on the crystal's structure and ground state.", "The electrons with a U may settle in several states, and this is the lowest that a search found in this cell."]}, "run_times": {"this_property": ["r²SCAN+U single point with electric field gradients (32 atoms, 96 k-points, spin-polarised): 36 s on 16 vCPUs (AMD EPYC).", "r²SCAN+U single point (32 atoms, 96 k-points, spin-polarised): 47 s on 16 vCPUs (AMD EPYC).", "Together these used 22 vCPU-minutes."]}}